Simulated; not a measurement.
{"formula": "La5Pb3As", "space_group": "P6_3/mcm", "property": "plasma frequency and Fermi velocity", "method": {"name": "r²SCAN", "program": "The DFT code and BoltzTraP2 26.3.1", "known_error": "In our tests on 28 metals, its plasma frequencies missed the measured ones by 13% in the median and were mostly too high, most of all in the magnets Fe and FeSn, at 1.7 and 2.6 times the measured."}, "notes": ["BoltzTraP2 interpolated the bands from 520 irreducible k-points. The sums over the Fermi surface are at 300 K, without spin–orbit coupling. The plasma frequency is Drude's, unscreened. All electrons are taken to have one mean free path λ, which isn't calculated. Correlations that make electrons heavier are left out."], "caution": "Some of these results are doubtful; see the notes after them.", "values": {"plasma_frequency_eV": 0.55, "rms_fermi_velocity_1e5_m_per_s": 1.92, "resistivity_times_mean_free_path_1e-16_ohm_m2": 332, "lowest_plasma_frequency_eV": 0.49, "highest_plasma_frequency_eV": 0.66, "resistivity_times_mean_free_path_along_best_axis_1e-16_ohm_m2": 250, "resistivity_times_mean_free_path_along_worst_axis_1e-16_ohm_m2": 397}, "structure": {"cell": {"a": 9.68, "c": 7.417}, "sites": [["La", "4d", "1/3", "2/3", 0], ["La", "6g", 0.2415, 0, 0.25], ["Pb", "6g", 0.5988, 0, 0.25], ["As", "2b", 0, 0, 0]], "relaxed_in": "r²SCAN", "starting_structure": "a calculated one from the Materials Project"}, "ground_state": {"method": "r²SCAN", "program": "dft", "energy_above_hull_meV_per_atom": 16, "magnetic_order": "none"}, "notes_on_the_results": {"notes": ["The plasma frequency is 0.49 eV in the ab plane and 0.66 along c, with a root mean square of 0.55. On their own k-mesh, these sums have 0.11 states per eV and atom at the Fermi level.", "The resistivity times λ is 397 × 10⁻¹⁶ Ω m² in the ab plane and 250 along c, with a harmonic mean of 332.", "In this method it has few carriers, whose number rests on a slight overlap of the bands, so these figures are only rough.", "The remaining notes are on the crystal's structure and ground state.", "The ground state's bands, in r²SCAN, touch or overlap only slightly, and that functional can close a real gap.", "Spin–orbit coupling takes the ground state's density of states at the Fermi level from 0.15 to 0.18 per eV per atom."]}, "run_times": {"this_property": ["r²SCAN single point with band energies, 9 runs (18 atoms, 96 k-points): from 17 s (bands at 20 k-points) to 94 s (bands at 520 k-points) on 16 vCPUs (AMD EPYC), summing to 9.1 min.", "BoltzTraP2, band interpolation and Boltzmann transport, 5 runs (18 atoms): from 4 s (11 bands, 20 irreducible k-points) to 11 s (12 bands, 520 irreducible k-points) on 4 vCPUs (AMD EPYC), summing to 28 s.", "Together these used 2.5 vCPU-hours."]}}